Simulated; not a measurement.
{"formula": "K6InBi3", "space_group": "P-1", "property": "electric field gradients and quadrupole couplings", "method": {"name": "r²SCAN+rVV10", "program": "dft", "known_error": "In our tests on 74 crystals, 83 quadrupole couplings of various elements lay typically 10% from the measured ones, and within 25% four times in five, though small ones can be far off."}, "notes": ["The gradients are for atoms at rest. Vzz is the tensor's principal value of largest size. A coupling is the size of eQVzz/h, for the isotope's tabulated quadrupole moment Q (Stone, IAEA, INDC(NDS)-0833, 2021, and for Bi arXiv:2503.19488). A site's number counts its element's sites in the structure's order. The gradients are calculated with harder PAW data than usual, which can change the gradients at elements other than Bi by about a tenth.", "Spin–orbit coupling is left out, which can move the gradients at and beside In and Bi. In our tests it moved some heavy elements' by next to nothing, and Bi's in Bi₂Se₃ by over half.", "The remaining notes are on the crystal's structure and ground state.", "The ground state's two gaps alone don't show whether spin–orbit coupling has inverted the bands.", "Without spin–orbit coupling, the gap in r²SCAN+rVV10 of a compound of Pb, Bi or Po can be far wider than the real one, as it is in PbTe and Bi₂Te₃.", "With spin–orbit coupling a gap in r²SCAN+rVV10 is usually too narrow, unless the bands are inverted, so it needn't be nearer the real one than the gap without."], "caution": "Some of these results are doubtful; see the notes after them.", "values": {"sites": {"K1": {"Vzz_1e21_V_per_m2": 0.88, "asymmetry": 0.49, "isotope": "39K", "quadrupole_coupling_size_MHz": 1.28, "highest_NQR_line_MHz": 0.664}, "K2": {"Vzz_1e21_V_per_m2": 0.99, "asymmetry": 1.0, "isotope": "39K", "quadrupole_coupling_size_MHz": 1.45, "highest_NQR_line_MHz": 0.835}, "K3": {"Vzz_1e21_V_per_m2": 0.43, "asymmetry": 1.0, "isotope": "39K", "quadrupole_coupling_size_MHz": 0.625, "highest_NQR_line_MHz": 0.361}, "K4": {"Vzz_1e21_V_per_m2": 0.62, "asymmetry": 0.66, "isotope": "39K", "quadrupole_coupling_size_MHz": 0.909, "highest_NQR_line_MHz": 0.486}, "K5": {"Vzz_1e21_V_per_m2": -1.62, "asymmetry": 0.14, "isotope": "39K", "quadrupole_coupling_size_MHz": 2.36, "highest_NQR_line_MHz": 1.18}, "K6": {"Vzz_1e21_V_per_m2": 0.91, "asymmetry": 0.46, "isotope": "39K", "quadrupole_coupling_size_MHz": 1.33, "highest_NQR_line_MHz": 0.688}, "In": {"Vzz_1e21_V_per_m2": 24.7, "asymmetry": 0.12, "isotope": "115In", "quadrupole_coupling_size_MHz": 460, "highest_NQR_line_MHz": 76.6}, "Bi1": {"Vzz_1e21_V_per_m2": 56.4, "asymmetry": 0.45, "Vzz_axis": "towards a neighbouring In", "isotope": "209Bi", "quadrupole_coupling_size_MHz": 575, "highest_NQR_line_MHz": 94.3}, "Bi2": {"Vzz_1e21_V_per_m2": 56.1, "asymmetry": 0.5, "Vzz_axis": "towards a neighbouring In", "isotope": "209Bi", "quadrupole_coupling_size_MHz": 573, "highest_NQR_line_MHz": 93.5}, "Bi3": {"Vzz_1e21_V_per_m2": 59.3, "asymmetry": 0.46, "Vzz_axis": "towards a neighbouring In", "isotope": "209Bi", "quadrupole_coupling_size_MHz": 605, "highest_NQR_line_MHz": 99.1}}}, "structure": {"cell": {"a": 9.64, "b": 9.628, "c": 10.802, "alpha": 82.47, "beta": 71.82, "gamma": 62.1}, "sites": [["K", "2i", 0.0463, 0.2019, 0.3807], ["K", "2i", 0.1537, 0.4637, 0.1104], ["K", "2i", 0.1735, 0.8131, 0.8969], ["K", "2i", 0.3457, 0.4929, 0.3793], ["K", "2i", 0.366, 0.8705, 0.4992], ["K", "2i", 0.4252, 0.8399, 0.1076], ["In", "2i", 0.2463, 0.1726, 0.7464], ["Bi", "2i", 0.0428, 0.8404, 0.2667], ["Bi", "2i", 0.2738, 0.4607, 0.7402], ["Bi", "2i", 0.4692, 0.1254, 0.2436]], "relaxed_in": "r²SCAN+rVV10", "starting_structure": "a guess, made by putting other elements into another crystal's structure, and relaxing or resizing it with learned potentials"}, "ground_state": {"method": "r²SCAN+rVV10", "program": "dft", "energy_above_hull_meV_per_atom": 0, "magnetic_order": "none"}, "notes_on_the_results": {"notes": ["By Löwdin's projections, Bi1's p orbital along the axis of Vzz holds 1.18 electrons, and the two across it 1.59 each on average; Bi2's p orbital along the axis of Vzz holds 1.17 electrons, and the two across it 1.59 each on average; Bi3's p orbital along the axis of Vzz holds 1.20 electrons, and the two across it 1.61 each on average. These counts move charge from anions to cations, so they compare only between sites with like neighbours, and to about 0.03 electron. In our tests such counts followed large changes of a gradient, but not always those of about 10%.", "Where the asymmetry is near 1, Vzz's sign and axis say little."]}, "run_times": {"this_property": ["r²SCAN+rVV10 single point with electric field gradients (20 atoms, 48 k-points, 800 eV cutoff): 66 s on 16 vCPUs (Intel Xeon).", "r²SCAN+rVV10 single point (20 atoms, 48 k-points): 55 s on 16 vCPUs (Intel Xeon).", "Together these used 32 vCPU-minutes."]}}